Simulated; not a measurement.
{"formula": "Tl3LaY2Se6", "space_group": "C2/m", "property": "relaxed structure and formation energy", "method": {"name": "r²SCAN+rVV10", "program": "our DFT code"}, "notes": ["A learned potential took the relaxation's first steps, and DFT finished it. No distortion of lower symmetry was looked for, except any that an order of spins or orbitals brings, so the crystal may be unstable against one.", "The values with spin–orbit coupling rest on a further run, with no atom moved. All the others leave it out. In our tests on six compounds, our DFT code and VASP differed by 0.01 eV per atom on average in the coupling's effect on the formation energy.", "The hull is built from a list of measured and predicted phases of these elements, in the same method. Most of those were relaxed by a learned potential and then loosely by DFT, which in a few left the potential's cell as it was.", "In our tests the cohesive energies of 22 transition metals missed by 0.4 eV per atom on average, and a compound carries its elements' errors in proportion.", "Without spin–orbit coupling, which lowers free atoms of Tl, Pb, Bi and Po, the cohesive energy is too high.", "A label such as Tl1 counts that element's sites, in the structure's order.", "Our list of phases has no other structure of this formula, so none was compared.", "The gap in r²SCAN+rVV10 is typically 20 to 30% too narrow, by our tests."], "structure": {"cell": {"a": 7.318, "b": 12.665, "c": 8.041, "beta": 107.63}, "sites": [["Tl", "2a", 0, 0, 0], ["Tl", "4g", 0, 0.336, 0], ["La", "2d", 0, 0.5, 0.5], ["Y", "4h", 0, 0.1668, 0.5], ["Se", "4i", 0.2232, 0, 0.7068], ["Se", "8j", 0.243, 0.3271, 0.7102]], "relaxed_in": "r²SCAN+rVV10", "before_relaxation": {"source": "a calculated one from the Alexandria database", "space_group": "C2/m", "cell": {"a": 7.396, "b": 12.804, "c": 8.128, "beta": 107.64}, "sites": [["Tl", "2a", 0, 0, 0], ["Tl", "4g", 0, 0.3353, 0], ["La", "2d", 0, 0.5, 0.5], ["Y", "4h", 0, 0.1668, 0.5], ["Se", "4i", 0.2236, 0, 0.7051], ["Se", "8j", 0.2417, 0.3276, 0.7078]]}}, "values": {"formation_energy_eV_per_atom": -1.615, "energy_above_hull_meV_per_atom": 5, "cohesive_energy_eV_per_atom": 4.63, "band_gap_eV": 1.59, "gap_is_direct": false, "least_direct_gap_eV": 1.99, "density_g_per_cm3": 6.56, "volume_Å3_per_atom": 29.59, "magnetic_order": "none", "formation_energy_with_spin_orbit_eV_per_atom": -1.578, "band_gap_with_spin_orbit_eV": 1.55, "least_direct_gap_with_spin_orbit_eV": 1.81, "dimensions_of_bonding": 3, "is_polar": false, "nearest_neighbours_Å": {"Y–Se": 2.87, "La–Se": 2.98, "Tl–Se": 3.25}, "neighbours": {"Tl1": "6 Se (2 at 3.25 and 4 at 3.33 Å) [TlSe₆ octahedron, angles 78 to 102°]", "Tl2": "6 Se (2 at 3.25 and 4 at 3.33 Å) [TlSe₆ octahedron, angles 78 to 103°]", "La": "6 Se (2 at 2.98 and 4 at 3.00 Å) [LaSe₆ octahedron, angles 86 to 94°]", "Y": "6 Se (2 at 2.87, 2 at 2.88 and 2 at 2.89 Å) [YSe₆ octahedron, angles 85 to 92°]", "Se1": "2 Y at 2.87 Å, 1 La at 2.98 Å and 3 Tl (1 at 3.25 and 2 at 3.33 Å)", "Se2": "2 Y at 2.88 and 2.89 Å, 1 La at 3.00 Å and 3 Tl (1 at 3.25 and 2 at 3.33 Å)"}, "lowest_mixture_of_other_formulas": [{"formula": "TlYSe2", "space_group": "R-3m", "share_of_atoms": 0.667, "formation_energy_eV_per_atom": -1.608, "structure_is_from": "the Materials Project"}, {"formula": "TlLaSe2", "space_group": "R-3m", "share_of_atoms": 0.333, "formation_energy_eV_per_atom": -1.645, "structure_is_by_analogy": true}], "energy_above_that_mixture_meV_per_atom": 5}, "notes_on_the_results": {"notes": ["Through its 6 Se, each Tl shares edges with 6 Tl, 2 La and 4 Y, and corners with 2 La and 4 Y. Through its 6 Se, La shares edges with 6 Tl and 6 Y, and corners with 6 Tl. Through its 6 Se, Y shares edges with 6 Tl, 3 La and 3 Y, and corners with 6 Tl.", "The formation energy is relative to hcp Tl, double hcp La, hcp Y (ferromagnetic in r²SCAN+rVV10, unlike the real metal; the moments lower that metal by about 40 meV per Y atom) and trigonal Se.", "No moments survive from a start with parallel spins.", "The band gap is indirect, from the zone-boundary point k = (0, 0, 0.5) to the zone-boundary point k = (0.5, 0.5, −0.5). The least direct gap lies at the zone-boundary point k = (0, 0, 0.5). Here k is in the reciprocal axes of the conventional cell."], "on_the_method": {"known_error": "On compounds with a large volume per atom in our tests, it missed measured formation enthalpies by 0.06 eV per atom and volumes by 1.7% on average. Its competing phases and elements may have used any of our builds. Put on one zero, their energies agreed within 0.13 meV per atom in nine of ten, but about one magnetic run in fifty ended in another state."}}, "run_times": {"relaxation_and_ground_state": ["The learned potential PET-MAD, first guess at the structure, which DFT may not use (12 atoms): 15 s on 4 vCPUs (AMD EPYC).", "Our DFT code, r²SCAN+rVV10 single point, 2 runs (12 atoms, 3×3×3 k-mesh): 12 s and 29 s (spin-polarised) on 4 vCPUs (Intel Xeon).", "Our DFT code, r²SCAN+rVV10 relaxation, 2 runs (12 atoms): 17 s (3×3×3 k-mesh, 6 steps) and 27 s (5×5×5 k-mesh, 2 steps) on 16 vCPUs (Intel Xeon).", "Our DFT code, r²SCAN+rVV10 single point with band energies, 2 runs (12 atoms, 24 k-points): 6 s (bands at 51 k-points) and 23 s (bands at 77 k-points) on 16 vCPUs.", "Our DFT code, r²SCAN+rVV10 single point with band energies (12 atoms, 24 k-points, bands at 17 k-points): 23 s on 4 vCPUs (Intel Xeon).", "Our DFT code, r²SCAN+rVV10+SOC single point with band energies (12 atoms, 3×3×3 k-mesh, bands at 11 k-points): 17 s on 16 vCPUs (Intel Xeon).", "Together these used 29 vCPU-minutes."]}}